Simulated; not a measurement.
{"material": "amorphous Si oxynitride with 67% N", "nominal_atomic_percent": {"N": 40.18, "O": 19.79, "Si": 40.03}, "how_its_cells_were_made": "The learned potential PET-MAD-S 1.6 cooled 6 melts of about 100 atoms (starting temperature 3700 to 4400 K) at 82 to 96 K/ps, with its pressure corrected to DFT's, to 45% of their starting temperature, and then to 300 K in a few ps. VASP, in r²SCAN+rVV10 without spin, then relaxed each glass's atoms and volume at 0 K. Springs kept the hot anions from pairing. So fast a quench leaves more disorder than a real glass has, and the composition may really crystallise or unmix.", "cell": "Number 6 of 6. One cell's values scatter about the glass's.", "atoms_in_the_cell": {"N": 40, "O": 20, "Si": 40}, "structure": {"method": "A learned potential's quench, last relaxed in r²SCAN+rVV10 by our DFT code.", "cubic_cell_side_angstrom": 10.476, "positions_angstrom": {"N": [[5.06, 10.34, 6.66], [8.72, 0.31, 3.15], [1.69, 2.04, 0.75], [7.17, 6.66, 1.73], [5.75, 4.22, 1.4], [1.51, 6.81, 1.36], [8.52, 3.69, 4.44], [7.93, 7.95, 4.37], [5.99, 9.81, 3.73], [9.65, 6.07, 3.22], [3.37, 10.0, 2.41], [3.63, 5.62, 5.16], [5.18, 7.57, 5.36], [6.68, 5.65, 4.03], [10.34, 8.47, 6.3], [2.62, 1.13, 6.96], [6.83, 7.4, 9.71], [5.45, 3.39, 4.15], [6.73, 1.67, 2.42], [1.23, 0.42, 2.9], [5.55, 9.19, 0.87], [1.99, 6.53, 9.47], [9.58, 5.06, 8.05], [7.87, 7.29, 7.26], [9.75, 2.23, 1.99], [7.9, 4.88, 10.23], [9.5, 2.59, 9.7], [2.5, 7.53, 6.81], [10.4, 1.59, 5.05], [2.45, 9.67, 5.18], [3.92, 2.22, 1.77], [0.61, 4.71, 5.53], [4.49, 3.09, 6.89], [7.55, 1.22, 7.97], [1.34, 7.96, 3.88], [4.04, 8.53, 8.94], [6.83, 4.6, 6.6], [9.52, 7.05, 10.41], [7.32, 1.41, 5.3], [4.55, 6.58, 0.36]], "O": [[5.59, 4.21, 9.09], [9.17, 3.0, 6.81], [2.92, 4.58, 0.83], [3.22, 3.01, 9.29], [1.67, 5.24, 3.33], [0.05, 0.47, 7.47], [8.97, 5.99, 5.7], [8.37, 0.49, 0.28], [4.4, 0.88, 8.94], [7.37, 9.47, 6.11], [4.13, 1.23, 4.7], [1.22, 8.96, 8.64], [1.1, 2.95, 7.43], [6.9, 2.37, 10.31], [8.98, 9.2, 8.62], [6.4, 9.5, 8.59], [0.21, 4.5, 0.13], [4.55, 6.46, 2.81], [4.61, 5.91, 7.57], [2.71, 3.22, 4.7]], "Si": [[8.16, 5.62, 7.15], [9.68, 4.97, 4.53], [9.34, 4.3, 9.58], [8.78, 7.8, 5.86], [10.45, 4.01, 7.0], [0.87, 6.6, 2.91], [2.19, 4.73, 4.76], [5.37, 4.45, 7.52], [2.1, 9.53, 3.5], [2.45, 7.88, 8.53], [8.08, 1.53, 9.48], [5.56, 5.93, 1.63], [10.24, 1.14, 3.36], [6.45, 8.68, 4.95], [3.6, 0.24, 5.86], [0.95, 1.49, 6.61], [1.48, 8.3, 5.62], [6.88, 4.18, 4.83], [3.64, 2.06, 8.05], [0.11, 2.68, 0.58], [5.05, 6.2, 4.3], [5.45, 2.84, 2.43], [7.15, 0.65, 3.76], [6.83, 0.49, 6.72], [3.97, 6.79, 6.37], [2.56, 1.06, 1.97], [0.54, 6.47, 0.01], [4.22, 2.79, 5.17], [6.52, 3.91, 10.36], [7.92, 6.64, 3.25], [7.58, 8.36, 8.56], [3.06, 3.04, 0.44], [5.03, 9.66, 2.28], [4.86, 9.92, 8.32], [10.36, 9.38, 7.82], [5.26, 8.01, 10.2], [2.91, 6.15, 0.44], [8.83, 2.27, 5.43], [8.3, 1.25, 1.72], [7.96, 6.57, 0.2]]}}, "density": {"method": "The volume that VASP's r²SCAN+rVV10 gave after the learned potential's quench.", "known_error": "It was 4% from the measured density (root mean square) in 45 oxide glasses and dense films.", "g_per_cm3": 2.89}, "thermal_conductivity": {"method": "Calculated by the harmonic theory of Allen and Feldman, in r²SCAN+rVV10 without spin, by our plane-wave PAW DFT code. That relaxed the cell's atoms again at its volume, to 0.003 eV/Å, and found its force constants by perturbation theory, at 500 eV and Γ. They were interpolated to 4×4×4 wavevectors, with the long-ranged forces of the Born charges. A mode's diffusivity sums its couplings to the others by the heat flux, and we gave that sum's delta function a Gaussian's standard deviation of 1.8 meV, which is four spacings of the lower half of the modes. The modes have Bose–Einstein statistics, and the structure is frozen at every temperature. Anharmonicity, the long free paths of sound waves, any electrons' heat and a film's interfaces are left out.", "known_error": "It usually reads low, and it failed its check on films. For about 55 bulk oxide glasses at room temperature, it gave a median 0.8 of the measured value, and 0.65 to 1.1 for eight in ten. About a quarter of those were measured as diffusivities, which we multiplied by our own heat capacities. For 19 oxide and nitride films the median was 0.8 too, but that range was 0.5 to 1.6, and it predicted the changes between one laboratory's films no better than assuming none. In–Zn and In–Ga–Zn oxides read 0.45 to 0.75, and no oxide of Hf or Zr could be checked. Other temperatures are nearly unchecked, and the cold values can be much lower still, as Si₃N₄'s was at 100 K.", "cautions": ["Some of these results are doubtful; see the notes after them."], "at_300_k_w_per_m_k": 1.3, "along_x_y_and_z_at_300_k_w_per_m_k": [1.5, 1.18, 1.23], "by_temperature_w_per_m_k": {"100 K": 0.487, "150 K": 0.78, "200 K": 1.01, "250 K": 1.17, "300 K": 1.3, "400 K": 1.48, "500 K": 1.58, "600 K": 1.65}, "notes_on_the_results": {"cautions": ["In this cell, halving or doubling the Gaussian changes the value at 100 K by 13%."]}}, "dielectric_response": {"method": "Perturbation theory in r²SCAN+rVV10 by our DFT code, on a shifted 2×2×2 mesh, with the ions' part from the harmonic modes at Γ. One soft mode can dominate that part in a cell.", "known_error": "These weren't themselves checked against measurements. In 356 oxide cells both constants were a median 2% above those of a method in VASP, whose static constant erred by about 25% against measured oxides. That one was 1.6 to 1.8 times too high for five of nine films with much La or Zr, and only 0.4 to 0.6 of the four highest measured constants, those of Nb₂O₅, SrTa₂O₆, LaLuO₃ and a bismuth borate.", "electronic_dielectric_constant": 3.53, "static_dielectric_constant": 8.1, "mean_born_charges_e": {"N": -2.3, "O": -1.94, "Si": 3.27}}, "run_times": ["r²SCAN+rVV10 relaxation, perturbation theory with a field and Allen–Feldman sums in our DFT code (100 atoms): 321 s on 16 vCPUs (AMD EPYC)."]}